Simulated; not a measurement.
{"what": "The passage of one Re atom through monolayer 1H-WSe₂ with two neighbouring empty Se columns.", "series": ["Metals through monolayer 1H-WSe₂ with two neighbouring empty Se columns (the metal changes)", "Re through openings in monolayer 1H-WSe₂ (the opening changes)"], "method": "Plane-wave PAW DFT in our DFT code, with a smooth cutoff about 450 eV, Gaussian smearing of 0.01 eV, a dipole correction and a search for lower electronic states at each minimum and top. Structures, and every value that names no other method, are from r²SCAN+rVV10 on Γ alone, at its own lattice constant. The values of HSE06+rVV10, rev-vdW-DF2, RPBE are single points at those structures, and not their own minima or saddles. HSE06's rVV10 has our DFT code's own fitted damping. RPBE has no dispersion. Each value under energies includes the change that r²SCAN+rVV10 gave on a Γ-centred 3×3 k-mesh. The periodic cell is neutral, with one guest, and the sheet free-standing, with no substrate, metal film or field. Energies are static, with no zero-point or thermal terms, and with collinear spin and no spin–orbit coupling.", "search": "The learned potential PET-MAD-S 1.6 proposed the structures: it dropped the atom on up to ten spots of each face (or of one, where they're alike) and put it at 16 random places in the sheet, all within 3.1 Å of the defect's middle, and relaxed 11 ways through, of which 3 had their minima relaxed in DFT. The minima and tops given here were then relaxed in r²SCAN+rVV10, with every atom free and the cell fixed, the tops by a climbing elastic band. The atom was also dropped into the widest channel in r²SCAN+rVV10 itself. The path is the lowest over all those hops, which may be joined through copies by symmetry. Hops that looked far lower than the highest weren't climbed. No search was made for a path on which one of the sheet's atoms goes on in the guest's place, so a lower route may exist. The landings and the path were chosen on the coarser k-mesh. In choosing the deepest minimum, one more within 0.15 eV of the lowest was also compared on the finer one.", "lab_check": "The barriers are unchecked, as we found no measured one for a metal's passage through a known opening. Against related measurements, mostly on supported sheets or bulk crystals, r²SCAN+rVV10 missed two of our marks. Taking a top under the free atom's energy plus 0.3 eV as passable, it gave 4 of 5 reported outcomes (3 of them inferred with DFT's help), but not the only one that was blocked, Au at bilayer silica. For K on graphene it gave a binding 46% (0.46 eV) stronger, and a height just over 7% lower, than those on graphite, against marks of 25% and 7%. It met our marks on 6 bond lengths in graphene's holes (1.2% off on average; 4 are EXAFS fits of N-doped carbon powders) and on adatoms' sites and magnetism (5 of 6 right, but not Co's site).", "known_errors": "The search can miss a lower path or minimum. A second one, with other random starts and twice the effort, moved 5 of 58 random cases' barriers by over 0.1 eV: one down by 0.4 eV (53%), and four up by 8 to 14%. Another learned potential led DFT to a barrier over 0.1 eV lower in 2 of 27 (by 4 to 5%), and to such a deeper minimum in 1 of 28 (by 7% of its binding). Cells about twice as large moved 10 barriers by 0.05 eV on average (1.5% of their mean, but 45% of the smallest), and their binding energies by up to 7%, though the cases that depend most on the k-mesh weren't among them. In 4 cases VASP, on the same structures, differed by up to 0.02 eV in the barrier (at most 8%) and up to 0.13 eV in the binding energy (29% of that one).", "definitions": "A minimum counts if the guest has pulled none of the sheet's atoms from its place and lies within 3.9 Å of the defect's axis, or else only where no other was found. A landing is the lowest such one that an atom dropped from that side relaxed into, which can lie within the sheet, or at which the proposed paths stopped at over 2.2 Å from the middle on that side, if the way from there has the same top. A barrier is the path's top over that landing, so it leaves out the energy to get away again afterwards. The binding energy is the free atom's and the empty sheet's, less that of the deepest minimum that counts, which needn't lie on the path. A height is over the sheet's middle plane, as that lies about the atom. The solid metal is hcp Re.", "empty_sheet": {"cell": "W27Se50", "unstrained_lattice_constant_A": 3.299, "faces_are_alike": true, "widest_straight_channel_radius_to_the_nuclei_A": 1.65, "cell_moment_muB": {"r²SCAN+rVV10": 0.0, "HSE06+rVV10": 0.0, "rev-vdW-DF2": 0.0, "RPBE": 0.0}, "highest_filled_and_lowest_empty_level_from_the_upper_vacuum_eV": {"r²SCAN+rVV10": [-5.37, -4.51], "HSE06+rVV10": [-5.61, -4.37]}, "about": "This is the lowest form that was found from starts near the plain cut. One whose atoms have hopped to other sites could be lower.", "largest_move_as_the_opening_relaxed_A": 0.38}, "free_atom_moment_muB": {"r²SCAN+rVV10": 5.0, "HSE06+rVV10": 5.0, "rev-vdW-DF2": 5.0, "RPBE": 5.0}, "outcome": "In its deepest minimum the guest has taken the site of one W, which it has pushed 1.8 Å away. That minimum still counts, as that atom keeps at least half of its bonds.", "energies": {"barrier_from_above_eV": {"r²SCAN+rVV10": 0.64, "HSE06+rVV10": 0.6, "rev-vdW-DF2": 0.62, "RPBE": 0.74}, "binding_energy_eV": {"r²SCAN+rVV10": 5.87, "HSE06+rVV10": 5.71, "rev-vdW-DF2": 5.93, "RPBE": 4.74}, "top_over_the_free_atom_eV": {"r²SCAN+rVV10": -5.1, "HSE06+rVV10": -5.02, "rev-vdW-DF2": -5.17, "RPBE": -3.83}, "top_over_the_deepest_minimum_eV": {"r²SCAN+rVV10": 0.77, "HSE06+rVV10": 0.69, "rev-vdW-DF2": 0.76, "RPBE": 0.91}, "deepest_minimum_over_the_solid_metal_eV": {"r²SCAN+rVV10": 2.09}, "top_over_the_solid_metal_eV": {"r²SCAN+rVV10": 2.86}}, "agreement": {"barrier_from_above": "The 4 functionals span 0.14 eV (22% of r²SCAN+rVV10's value), and agree on the sign.", "binding_energy": "The 4 functionals span 1.19 eV (20% of r²SCAN+rVV10's value), and agree on the sign.", "top_over_the_free_atom": "The 4 functionals span 1.34 eV (26% of r²SCAN+rVV10's value), and agree on the sign."}, "rates": {"about": "log₁₀ of the passages a second of an atom at the upper landing, by Arrhenius's law with an assumed, and not calculated, attempt frequency of 10¹³ per second. It leaves out getting away on the far side, and the atom's leaving by easier ways.", "at_100_C": {"r²SCAN+rVV10": 4.4, "HSE06+rVV10": 4.9, "rev-vdW-DF2": 4.6, "RPBE": 3.0, "spread_in_decades": 1.9}, "at_400_C": {"r²SCAN+rVV10": 8.2, "HSE06+rVV10": 8.5, "rev-vdW-DF2": 8.4, "RPBE": 7.5, "spread_in_decades": 1.0}}, "landing_from_above": {"height_A": 1.21, "nearest_neighbours_A": {"W": [2.4, 2.45, 2.47, 3.25], "Se": [2.62, 2.83]}, "guest_hirshfeld_moment_muB": 0.13, "guest_bader_charge_e": -0.25, "sheet_bonds_opened": ["W–W from 2.80 to 3.33 Å"], "largest_move_of_a_sheet_atom_A": 0.61, "cell_moment_muB": {"r²SCAN+rVV10": 1.0, "HSE06+rVV10": 1.0, "rev-vdW-DF2": 1.0, "RPBE": 1.0}, "highest_filled_and_lowest_empty_level_from_the_upper_vacuum_eV": {"r²SCAN+rVV10": [-4.76, -4.36], "HSE06+rVV10": [-5.04, -4.24]}}, "deepest_minimum": {"height_A": -0.34, "nearest_neighbours_A": {"Se": [2.45, 2.5], "W": [2.46, 2.52, 2.61, 2.96]}, "guest_hirshfeld_moment_muB": 0.36, "guest_bader_charge_e": -0.07, "sheet_bonds_opened": ["Se–W from 2.44 to 4.23 Å"], "sheet_bonds_made": ["Se–W from 3.69 to 2.73 Å"], "largest_move_of_a_sheet_atom_A": 1.76, "cell_moment_muB": {"r²SCAN+rVV10": 1.0, "HSE06+rVV10": 1.0, "rev-vdW-DF2": 1.0, "RPBE": 1.0}, "highest_filled_and_lowest_empty_level_from_the_upper_vacuum_eV": {"r²SCAN+rVV10": [-4.89, -4.33], "HSE06+rVV10": [-5.16, -4.2]}}, "top_of_the_path": {"height_A": 0.0, "nearest_neighbours_A": {"W": [2.34, 2.35, 2.64, 2.72], "Se": [2.71, 2.71, 2.88, 2.88]}, "guest_hirshfeld_moment_muB": 0.42, "guest_bader_charge_e": -0.23, "sheet_bonds_opened": ["W–W from 2.80 to 3.45 Å"], "largest_move_of_a_sheet_atom_A": 0.84, "cell_moment_muB": {"r²SCAN+rVV10": 1.0, "HSE06+rVV10": 1.0, "rev-vdW-DF2": 1.0, "RPBE": 1.0}, "highest_filled_and_lowest_empty_level_from_the_upper_vacuum_eV": {"r²SCAN+rVV10": [-4.77, -4.48], "HSE06+rVV10": [-5.01, -4.38]}, "energy_of_bending_the_sheet_alone_eV": 2.81}, "path": {"about": "From above to below, in r²SCAN+rVV10, without the finer mesh. Energies count from the landing from above, and the images' include the smearing's entropy.", "steps": [{"minimum_eV": 0.0, "height_A": 1.21, "nearest_neighbours_A": {"W": [2.4, 2.45, 2.47, 3.25], "Se": [2.62, 2.83]}}, {"hop": "climbed", "top_eV": 0.63, "images_height_A": [1.21, 1.12, 1.13, 0.0, -0.74, -1.23], "images_eV": [0.0, 0.07, 0.03, 0.63, 0.4, -0.02], "images_cell_moment_muB": [1.0, 1.0, 1.0, 1.0, 1.0, 1.0]}, {"minimum_eV": 0.0, "height_A": -1.21, "nearest_neighbours_A": {"W": [2.4, 2.45, 2.47, 3.25], "Se": [2.62, 2.83]}}], "crosses_this_far_from_the_axis_A": 1.8, "higher_paths_tops_eV": [1.38]}, "structures": {"about": "Cartesian positions in Å, from r²SCAN+rVV10, of the guest and of 24 of the sheet's atoms about its way.", "cell": [[14.846, 8.572, 0.0], [-14.846, 8.572, 0.0], [0.0, 0.0, 17.0]], "empty": ["W 4.07 -3.30 0.00", "W 2.13 -0.62 0.00", "Se 3.93 -1.40 1.64", "Se 3.93 -1.40 -1.64", "Se -3.95 1.44 1.66", "Se -3.95 1.44 -1.66", "W -0.66 -0.38 0.00", "W -2.23 2.23 0.00", "W 0.53 2.15 0.00", "Se 2.18 1.26 1.67", "Se 2.18 1.26 -1.67", "Se 0.76 4.10 1.64", "Se 0.76 4.10 -1.64", "W -2.34 -3.18 0.00", "Se -0.73 -4.14 1.66", "Se -0.73 -4.14 -1.66", "W 0.82 -3.04 0.00", "Se 2.39 -4.18 1.64", "Se 2.39 -4.18 -1.64", "Se -4.03 -4.21 1.64", "Se -4.03 -4.21 -1.64", "W -3.93 -0.43 0.00", "Se -2.17 -1.25 1.72", "Se -2.17 -1.25 -1.72"], "landing_from_above": ["Re 0.22 -1.58 1.23", "W 4.11 -3.39 0.01", "W 2.26 -0.72 0.12", "Se 4.02 -1.48 1.71", "Se 3.97 -1.47 -1.63", "Se -4.04 1.51 1.65", "Se -4.02 1.51 -1.67", "W -0.94 0.16 -0.05", "W -2.36 2.41 0.00", "W 0.48 2.36 -0.01", "Se 2.14 1.30 1.66", "Se 2.11 1.21 -1.59", "Se 0.74 4.21 1.68", "Se 0.74 4.19 -1.69", "W -2.34 -3.19 0.06", "Se -0.72 -4.20 1.73", "Se -0.73 -4.19 -1.64", "W 1.05 -3.46 -0.01", "Se 2.55 -4.40 1.70", "Se 2.59 -4.35 -1.77", "Se -4.04 -4.20 1.67", "Se -4.00 -4.19 -1.62", "W -4.01 -0.38 -0.02", "Se -2.32 -1.19 1.74", "Se -2.23 -1.23 -1.69"], "deepest_minimum": ["Re -0.45 -1.19 -0.22", "W 4.03 -3.34 -0.02", "W 2.05 -0.49 -0.01", "Se 3.86 -1.41 1.60", "Se 3.86 -1.40 -1.64", "Se -3.93 1.39 1.68", "Se -3.88 1.42 -1.63", "W -0.54 0.88 1.23", "W -2.26 2.38 0.07", "W 0.73 2.53 -0.02", "Se 2.10 1.29 1.78", "Se 2.23 1.35 -1.69", "Se 0.84 4.32 1.67", "Se 0.78 4.35 -1.77", "W -2.43 -3.38 -0.07", "Se -0.80 -4.33 1.65", "Se -0.79 -4.35 -1.73", "W 0.74 -3.33 -0.03", "Se 2.41 -4.28 1.65", "Se 2.42 -4.28 -1.70", "Se -4.08 -4.31 1.64", "Se -4.12 -4.33 -1.70", "W -3.86 -0.49 -0.01", "Se -2.12 -1.46 1.63", "Se -2.26 -1.48 -1.84"], "top_of_the_path": ["Re -0.21 -1.82 0.00", "W 4.13 -3.40 0.00", "W 2.21 -0.77 0.00", "Se 3.95 -1.47 1.66", "Se 3.95 -1.47 -1.66", "Se -4.05 1.51 1.67", "Se -4.05 1.51 -1.66", "W -1.04 0.36 0.00", "W -2.42 2.51 0.00", "W 0.52 2.40 0.00", "Se 2.16 1.25 1.60", "Se 2.16 1.25 -1.60", "Se 0.75 4.22 1.69", "Se 0.75 4.22 -1.70", "W -2.54 -3.23 0.00", "Se -0.70 -4.16 1.62", "Se -0.70 -4.16 -1.61", "W 1.26 -3.65 0.00", "Se 2.67 -4.44 1.82", "Se 2.66 -4.44 -1.82", "Se -4.09 -4.23 1.70", "Se -4.09 -4.23 -1.70", "W -4.04 -0.39 0.00", "Se -2.23 -1.16 1.69", "Se -2.23 -1.16 -1.69"]}, "run_times": ["relaxation with r²SCAN+rVV10 in our DFT code (3 atoms): 8 s on 8 vCPUs (AMD EPYC).", "starting structures, relaxed by the learned potential PET-MAD-S 1.6 (77 atoms): 65 s on 4 vCPUs (AMD EPYC).", "r²SCAN+rVV10 relaxations in our DFT code, with searches for lower electronic states, 26 runs (77 to 78 atoms): 145 to 1,451 s each on 16 vCPUs (AMD EPYC, AMD EPYC 9755).", "a search for resting places and paths, by the learned potential PET-MAD-S 1.6 (78 atoms): 889 s on 8 vCPUs (AMD EPYC).", "r²SCAN+rVV10 climbing elastic band in our DFT code, with a search for lower electronic states at its top, 4 runs (78 atoms): 1,702 to 4,069 s each on 16 vCPUs (AMD EPYC, Intel Xeon).", "single points in our DFT code, with searches for lower electronic states, by r²SCAN+rVV10, rev-vdW-DF2, RPBE, 6 runs (1 to 78 atoms): 41 to 1,389 s each on 16 vCPUs (AMD EPYC, AMD EPYC 9755).", "HSE06+rVV10 single point in our DFT code, started from r²SCAN+rVV10's, with searches for lower electronic states, 3 runs (78 atoms): 42 to 56 s each on one H100.", "single points in our DFT code, with searches for lower electronic states, by r²SCAN+rVV10 (77 atoms): 1,479 s on 16 vCPUs (AMD EPYC 9755).", "HSE06+rVV10 single point in our DFT code, started from r²SCAN+rVV10's, with searches for lower electronic states, 2 runs (1 to 77 atoms): 19 to 48 s each on one H200.", "r²SCAN+rVV10 relaxation of the solid metal in our DFT code (2 atoms): 11 s on 8 vCPUs (AMD EPYC)."]}